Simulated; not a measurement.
{"formula": "Y2Ni2Ga", "space_group": "Cmmm", "property": "plasma frequency and Fermi velocity", "method": {"name": "r²SCAN", "program": "The DFT code and BoltzTraP2 26.3.1", "known_error": "In our tests on 28 metals, its plasma frequencies missed the measured ones by 13% in the median and were mostly too high, most of all in the magnets Fe and FeSn, at 1.7 and 2.6 times the measured."}, "notes": ["BoltzTraP2 interpolated the bands from 961 irreducible k-points. The sums over the Fermi surface are at 300 K, without spin–orbit coupling. The plasma frequency is Drude's, unscreened. All electrons are taken to have one mean free path λ, which isn't calculated. Correlations that make electrons heavier are left out."], "caution": "The crystal's structure or ground state is in some doubt; see the notes after the results.", "values": {"plasma_frequency_eV": 4.48, "rms_fermi_velocity_1e5_m_per_s": 5.26, "resistivity_times_mean_free_path_1e-16_ohm_m2": 13.4, "lowest_plasma_frequency_eV": 3.08, "highest_plasma_frequency_eV": 5.25, "resistivity_times_mean_free_path_along_best_axis_1e-16_ohm_m2": 9.48, "resistivity_times_mean_free_path_along_worst_axis_1e-16_ohm_m2": 25.0}, "structure": {"cell": {"a": 3.82, "b": 13.486, "c": 3.675}, "sites": [["Y", "4i", 0, 0.1303, 0], ["Ni", "4j", 0, 0.3038, 0.5], ["Ga", "2c", 0.5, 0, 0.5]], "relaxed_in": "r²SCAN", "starting_structure": "a calculated one from the Alexandria database"}, "ground_state": {"method": "r²SCAN", "program": "dft", "energy_above_hull_meV_per_atom": 25, "magnetic_order": "none"}, "notes_on_the_results": {"notes": ["The plasma frequency is 5.25 eV along a, 4.81 along c and 3.08 along b, with a root mean square of 4.48. On their own k-mesh, these sums have 0.53 states per eV and atom at the Fermi level.", "The resistivity times λ is 9.48 × 10⁻¹⁶ Ω m² along a, 12.7 along c and 25.0 along b, with a harmonic mean of 13.4.", "The remaining notes are on the crystal's structure and ground state.", "The crystal lies 25 meV per atom above another structure of this formula, one from the Materials Project in space group Immm."]}, "run_times": {"this_property": ["r²SCAN single point with band energies, 4 runs (5 atoms, 480 k-points): from 13 s (bands at 138 k-points) to 18 s (bands at 320 k-points) on 4 vCPUs (AMD EPYC), summing to 66 s.", "r²SCAN single point with band energies (5 atoms, 480 k-points, bands at 961 k-points): 8 s on 16 vCPUs (AMD EPYC).", "BoltzTraP2, band interpolation and Boltzmann transport, 3 runs (5 atoms, 6 bands): from 6 s (138 irreducible k-points) to 9 s (961 irreducible k-points) on 4 vCPUs (Intel Xeon), summing to 22 s.", "Together these used 8.0 vCPU-minutes."]}}